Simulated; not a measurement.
{"formula": "Zn(HSeO3)2·4H2O", "space_group": "C2/c", "property": "refractive index and optical absorption", "method": {"name": "r²SCAN+rVV10 by independent particles, moved to HSE06's gap, without excitons, local fields, phonons or spin–orbit coupling", "program": "dft", "known_error": "In our tests on 54 crystals with direct gaps over 1.2 eV, it missed the refractive index measured below the gap by 3% on average, while Abbe numbers were about a quarter too high, and absorption near the edge was often only half the measured."}, "notes": ["Local fields would lower the index and the absorption most for light polarised perpendicular to its chains.", "The onsets share the error of HSE06's gap. In our tests on 19 crystals other than halides to which it gave over 6 eV, HSE06 missed the measured gap, mostly an edge of absorption, by 0.65 eV on average, and was usually too narrow.", "Coordinates of k are in the reciprocal axes of the conventional cell.", "The remaining notes are on the crystal's structure and ground state.", "The gap in r²SCAN+rVV10 is typically 20 to 30% too narrow, by our tests."], "values": {"refractive_index_at_long_wavelengths": 1.61, "electronic_permittivity": 2.61, "refractive_index_at_589_nm": 1.63, "refractive_index_at_589_nm_by_polarisation": {"along b": 1.59, "at 21° from a": 1.63, "at 16° from c": 1.67}, "birefringence_at_long_wavelengths": 0.074, "birefringence_at_589_nm": 0.079, "abbe_number": 50, "onset_of_direct_absorption_at_1_per_μm_eV": 6.55, "onset_above_band_gap_eV": 0.13, "onset_of_direct_absorption_at_10_per_μm_eV": 6.71, "direct_absorption_at_589_nm_per_μm": 0, "efficiency_of_an_ideal_solar_cell_0.5_μm_thick_by_direct_absorption_percent": 0.0}, "structure": {"cell": {"a": 14.591, "b": 7.402, "c": 10.988, "beta": 127.15}, "sites": [["Zn", "4e", 0, 0.032, 0.25], ["H", "8f", 0.0598, 0.3814, 0.334], ["H", "8f", 0.0621, 0.3179, 0.8328], ["H", "8f", 0.1754, 0.4319, 0.0641], ["H", "8f", 0.1796, 0.2306, 0.2262], ["H", "8f", 0.231, 0.4872, 0.9832], ["Se", "8f", 0.1373, 0.1327, 0.6111], ["O", "4e", 0, 0.3046, 0.25], ["O", "4e", 0, 0.7586, 0.25], ["O", "8f", 0.1118, 0.0414, 0.1852], ["O", "8f", 0.1424, 0.0331, 0.4783], ["O", "8f", 0.1567, 0.4679, 0.9657], ["O", "8f", 0.2116, 0.356, 0.2396]], "relaxed_in": "r²SCAN+rVV10", "starting_structure": "a guess, made by putting other elements into another crystal's structure, and relaxing or resizing it with learned potentials"}, "ground_state": {"method": "r²SCAN+rVV10", "program": "dft", "energy_above_hull_meV_per_atom": 2, "magnetic_order": "none"}, "notes_on_the_results": {"notes": ["Every transition is moved up by 1.35 eV, which makes the least direct gap 6.47 eV, as in HSE06. The band gap in HSE06 is 6.42 eV, and without phonons nothing is absorbed between the two.", "The transition across r²SCAN+rVV10's least direct gap, at a point near k = (0, 0.34, 0), is weak: its Kane energy 2|p|²/m is 0.02 eV, as a mean over polarisations. The first transition at that point whose mean Kane energy is 1 eV or more lies 0.68 eV higher.", "Some polarisation reaches 1 per μm at 6.51 eV, and at 6.60 eV all of them do, a spread of 0.08 eV. The first polarisation lies along b and the last at 17° from a, 90° apart.", "Up to 13 eV, the mean ε₂, smoothed by 0.1 eV, has peaks of 2.1 at 7.0 eV and 3.1 at 8.6 eV."]}, "run_times": {"this_property": ["HSE06 single point with band energies (46 atoms, 16 k-points, bands at 6 k-points): 38 s on 16 vCPUs (Intel Xeon).", "r²SCAN+rVV10 single point with independent-particle optics (46 atoms, 45 k-points, 228 bands, k·p interpolation between the k-points): 41 s on 16 vCPUs (Intel Xeon).", "r²SCAN+rVV10 single point with independent-particle optics (46 atoms, 45 k-points, 1 k-point for the optics, 76 empty bands): 1.8 min on 16 vCPUs (Intel Xeon).", "Together these used 50 vCPU-minutes."]}}